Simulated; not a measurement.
{"material": "CuZn(110) on YVO₄(110) (zircon structure)", "family": "metal films on oxides and halides", "design": {"metal": "CuZn(110)", "substrate": "YVO4(110)"}, "interface": "CuZn(110) on YVO₄(110) (zircon structure)", "metal_structure": "caesium chloride", "model": "A clean film on a clean face, at 0 K. It is strained to a common cell with at least six of its atoms to a layer, and never to a smaller one or a multiple of that, even where the two lattices match, so it usually meets the face at many different sites. The work of adhesion is the work to part them, or twice the metal's surface energy if that is less. The contact angle follows from it by the Young–Dupré equation.", "method": "r²SCAN+rVV10 with PAW at 450 eV, in the DFT code. The learned potential PET-MAD searched for the face's reconstruction and the film's placing, and DFT relaxed the lowest that it found, with the ceramic's lower half held and the film's outer layers rigid. There is no dipole correction. Each material's crystal and surface energy, and an insulator's band edges, were calculated once beforehand, and aren't among this design's timed runs.", "check_against_measurements": {"summary": "The work of adhesion was compared with published wetting, mostly read at second hand (Harding 1970, Ogino 1973, Li 1992, Gladkikh 2015, and others). Nearly all is of liquid drops, whose works were divided by 0.78, the median ratio of the liquids' measured tensions to the calculated surface energies. On 46 pairs, changes were 0.73 J/m² off, against 0.84 for predicting none, but changes of substrate alone were no better than predicting none, and Fe, Co and Ni on silica came out about 1 J/m² too low. So the least change is supported only for a change of metal. A single contact angle, fitted to all pairs, does better, at 0.60. Pairs that reacted in the laboratory were left out, though some are allowed here, such as Ti on MgO. The angle was not scored, and the height and the barrier are unchecked. Three pairs that were found later, on Y₂O₃ and BaTiO₃, were missed by 0.4 to 0.6 J/m², and leave those figures nearly as they are. Only 16 of the listed crystals were compared, so the rest are unchecked, as are films of Sb, Bi and compounds.", "properties": {"work of adhesion": {"bar": "missed, with an error in a change of 0.73 J/m² where at most 0.45 was allowed, and 73% of signs right where 80% were needed", "least_change_taken_as_resolved": "0.8 J/m²"}}, "failed": {"a work of adhesion's change between two substrates": "an error in a change of 0.68 J/m², against a bar of 0.45 and 0.60 for predicting no change"}}, "warnings": ["A barrier below about 1 eV may be no barrier at all, since r²SCAN's Fermi level stops near its own conduction edge, which lies up to 0.8 eV below HSE06's.", "There is no Hubbard U, and no spin unless the metal is a magnet, so electrons that pass to the oxide's cations are poorly described.", "The film is perfectly ordered, and none of its elements is let gather at a face. Its contact angle is only formal."], "work_of_adhesion_J_per_m2": 0.56, "work_to_part_J_per_m2": 0.56, "work_to_part_before_sides_relax_J_per_m2": 0.75, "work_to_part_by_PET_MAD_J_per_m2": 0.4, "given_back_as_sides_relax_J_per_m2": {"film": 0.07, "ceramic": 0.12}, "contact_angle_degrees": 131, "metal_surface_energy_J_per_m2": 1.61, "ceramic_surface_energy_mean_of_both_faces_J_per_m2": 1.07, "first_layer_above_highest_ceramic_atom_angstrom": 2.03, "first_layer_to_nearest_ceramic_atom": {"Cu–O": {"least_angstrom": 2.15, "mean_angstrom": 2.79, "film_atoms": 8, "film_atoms_near_the_least": 3, "near_means_within_angstrom": 0.35}, "Cu–Y": {"least_angstrom": 3.26, "mean_angstrom": 3.82, "film_atoms": 8, "film_atoms_near_the_least": 2, "near_means_within_angstrom": 0.35}, "Cu–V": {"least_angstrom": 3.3, "mean_angstrom": 3.86, "film_atoms": 8, "film_atoms_near_the_least": 4, "near_means_within_angstrom": 0.35}, "Zn–O": {"least_angstrom": 2.08, "mean_angstrom": 2.67, "film_atoms": 8, "film_atoms_near_the_least": 3, "near_means_within_angstrom": 0.35}, "Zn–Y": {"least_angstrom": 3.21, "mean_angstrom": 3.76, "film_atoms": 8, "film_atoms_near_the_least": 3, "near_means_within_angstrom": 0.35}, "Zn–V": {"least_angstrom": 3.23, "mean_angstrom": 3.71, "film_atoms": 8, "film_atoms_near_the_least": 3, "near_means_within_angstrom": 0.35}}, "in_the_top_angstrom_of_a_cell_of_the_bare_face": "2 O and 1 V", "area_angstrom2": 94.5, "film_principal_strains": [0.0361, -0.0453], "angle_as_laid_between_film_shortest_in_plane_bond_and_face_shortest_repeat_degrees": 7.9, "k_mesh": [4, 2, 1], "electron_barrier_with_HSE06_edges_eV": 0.36, "ceramic_HSE06_gap_on_its_mesh_eV": 4.5, "barrier_range_over_the_middle_atoms_eV": 0.2, "barrier_definition": "The bulk's HSE06 conduction edge, lined up on the electrostatic potential at the slab's middle atoms, less the slab's r²SCAN+rVV10 Fermi level. The range is the span of those atoms' line-ups. That span is between single sites of a thin, relaxed slab, and isn't the mean's error. In 173 test designs the innermost atoms alone moved the mean by at most about 0.25 eV.", "bulk_HSE06_and_r2SCAN_edges_seconds_on_16_CPUs": 278, "crystals": ["YVO₄ is indexed in I41/amd, with a = 7.105 Å, c = 6.272 Å, as DFT relaxed it. It started from the Crystallography Open Database's entry 9009764, which PET-MAD relaxed first.", "CuZn is indexed in Pm-3m, with a = 2.906 Å, as DFT relaxed it. It started from the Crystallography Open Database's entry 9008814, which PET-MAD relaxed first."], "structure_relaxed_by_PET_MAD": {"cell_angstrom": [[5.922, 0.0, 0.0], [-1.881, 15.961, 0.0], [0.0, 0.0, 28.745]], "elements": ["O", "O", "O", "O", "O", "O", "Y", "Y", "Y", "V", "V", "V", "O", "O", "O", "O", "O", "O", "O", "O", "O", "O", "O", "O", "Y", "Y", "Y", "V", "V", "V", "O", "O", "O", "O", "O", "O", "O", "O", "O", "O", "O", "O", "Y", "Y", "Y", "V", "V", "V", "O", "O", "O", "O", "O", "O", "O", "O", "O", "O", "O", "O", "Y", "Y", "Y", "V", "V", "V", "O", "O", "O", "O", "O", "O", "Zn", "Zn", "Zn", "Zn", "Zn", "Zn", "Zn", "Zn", "Cu", "Cu", "Cu", "Cu", "Cu", "Cu", "Cu", "Cu", "Zn", "Zn", "Zn", "Zn", "Zn", "Zn", "Zn", "Zn", "Cu", "Cu", "Cu", "Cu", "Cu", "Cu", "Cu", "Cu", "Zn", "Zn", "Zn", "Zn", "Zn", "Zn", "Zn", "Zn", "Cu", "Cu", "Cu", "Cu", "Cu", "Cu", "Cu", "Cu", "Zn", "Zn", "Zn", "Zn", "Zn", "Zn", "Zn", "Zn", "Cu", "Cu", "Cu", "Cu", "Cu", "Cu", "Cu", "Cu"], "positions_angstrom": [[2.979, 1.452, 5.5], [0.378, 6.772, 5.5], [3.699, 12.093, 5.5], [0.339, 3.871, 5.501], [3.66, 9.192, 5.501], [1.059, 14.512, 5.501], [4.62, 2.661, 6.578], [2.019, 7.982, 6.578], [-0.582, 13.302, 6.578], [2.958, 0.002, 6.372], [0.357, 5.322, 6.372], [3.678, 10.643, 6.372], [4.383, 0.364, 7.326], [1.782, 5.684, 7.326], [-0.82, 11.004, 7.326], [4.853, 4.96, 7.323], [2.252, 10.28, 7.323], [-0.35, 15.601, 7.323], [0.273, 2.24, 8.087], [3.594, 7.56, 8.087], [0.993, 12.881, 8.087], [3.044, 3.082, 8.085], [0.442, 8.402, 8.085], [3.763, 13.722, 8.085], [5.92, 0.0, 8.95], [3.319, 5.32, 8.95], [0.718, 10.641, 8.95], [1.659, 2.66, 9.0], [4.98, 7.98, 9.0], [2.379, 13.301, 9.0], [1.87, 1.245, 9.915], [-0.731, 6.565, 9.915], [2.59, 11.886, 9.915], [1.451, 4.076, 9.915], [4.772, 9.396, 9.915], [2.171, 14.716, 9.915], [4.421, 4.066, 10.622], [1.809, 9.39, 10.619], [-0.806, 14.728, 10.633], [4.827, 1.247, 10.635], [2.239, 6.561, 10.628], [-0.389, 11.903, 10.601], [2.956, 0.003, 11.494], [0.376, 5.308, 11.488], [3.661, 10.642, 11.475], [4.623, 2.661, 11.549], [2.022, 7.977, 11.532], [-0.597, 13.304, 11.53], [0.081, 3.1, 12.48], [3.38, 8.425, 12.479], [0.782, 13.738, 12.454], [3.244, 2.231, 12.478], [0.655, 7.533, 12.465], [3.959, 12.848, 12.47], [1.92, 4.9, 13.228], [-0.679, 10.21, 13.095], [2.667, 15.475, 13.127], [1.424, 0.449, 13.211], [4.726, 5.748, 13.118], [2.099, 11.064, 13.198], [1.655, 2.67, 13.981], [4.982, 7.959, 13.923], [2.361, 13.299, 13.934], [5.919, -0.02, 14.066], [3.37, 5.295, 14.081], [0.662, 10.667, 14.059], [3.562, 3.851, 14.966], [0.734, 9.236, 15.013], [4.191, 14.539, 15.025], [-0.266, 1.408, 14.966], [3.306, 6.718, 15.049], [0.46, 12.143, 14.919], [3.157, 17.026, 16.927], [3.659, 20.918, 17.024], [3.768, 25.086, 16.954], [4.019, 28.83, 16.812], [6.335, 17.0, 17.001], [6.303, 21.05, 17.116], [0.853, 24.906, 17.028], [1.134, 29.021, 17.116], [1.517, 14.905, 17.15], [1.811, 19.102, 17.006], [2.32, 22.949, 16.998], [2.268, 26.945, 17.183], [4.724, 15.004, 17.098], [4.959, 18.936, 17.177], [4.957, 23.021, 17.229], [5.591, 27.0, 17.275], [3.117, 14.97, 19.105], [3.361, 18.996, 19.089], [3.588, 22.96, 19.206], [3.908, 26.956, 19.114], [6.083, 15.062, 19.197], [6.375, 18.978, 19.181], [0.72, 22.993, 19.086], [0.992, 27.016, 19.284], [1.823, 16.99, 19.14], [2.028, 20.98, 19.009], [2.318, 24.993, 19.144], [2.686, 29.011, 19.064], [4.685, 16.993, 18.996], [4.995, 20.983, 19.259], [5.25, 24.961, 19.067], [5.465, 28.964, 19.104], [3.251, 17.009, 21.19], [3.521, 21.0, 21.19], [3.791, 24.99, 21.19], [4.061, 28.98, 21.19], [6.212, 17.009, 21.19], [6.482, 21.0, 21.19], [0.83, 24.99, 21.19], [1.1, 28.98, 21.19], [1.635, 15.014, 21.19], [1.905, 19.004, 21.19], [2.175, 22.995, 21.19], [2.445, 26.985, 21.19], [4.596, 15.014, 21.19], [4.866, 19.004, 21.19], [5.136, 22.995, 21.19], [5.406, 26.985, 21.19], [3.116, 15.014, 23.245], [3.386, 19.004, 23.245], [3.656, 22.995, 23.245], [3.926, 26.985, 23.245], [6.077, 15.014, 23.245], [6.347, 19.004, 23.245], [0.695, 22.995, 23.245], [0.964, 26.985, 23.245], [1.77, 17.009, 23.245], [2.04, 21.0, 23.245], [2.31, 24.99, 23.245], [2.58, 28.98, 23.245], [4.731, 17.009, 23.245], [5.001, 21.0, 23.245], [5.271, 24.99, 23.245], [5.541, 28.98, 23.245]]}, "structure_relaxed_by_DFT": {"cell_angstrom": [[5.922, 0.0, 0.0], [-1.881, 15.961, 0.0], [0.0, 0.0, 28.745]], "elements": ["O", "O", "O", "O", "O", "O", "Y", "Y", "Y", "V", "V", "V", "O", "O", "O", "O", "O", "O", "O", "O", "O", "O", "O", "O", "Y", "Y", "Y", "V", "V", "V", "O", "O", "O", "O", "O", "O", "O", "O", "O", "O", "O", "O", "Y", "Y", "Y", "V", "V", "V", "O", "O", "O", "O", "O", "O", "O", "O", "O", "O", "O", "O", "Y", "Y", "Y", "V", "V", "V", "O", "O", "O", "O", "O", "O", "Zn", "Zn", "Zn", "Zn", "Zn", "Zn", "Zn", "Zn", "Cu", "Cu", "Cu", "Cu", "Cu", "Cu", "Cu", "Cu", "Zn", "Zn", "Zn", "Zn", "Zn", "Zn", "Zn", "Zn", "Cu", "Cu", "Cu", "Cu", "Cu", "Cu", "Cu", "Cu", "Zn", "Zn", "Zn", "Zn", "Zn", "Zn", "Zn", "Zn", "Cu", "Cu", "Cu", "Cu", "Cu", "Cu", "Cu", "Cu", "Zn", "Zn", "Zn", "Zn", "Zn", "Zn", "Zn", "Zn", "Cu", "Cu", "Cu", "Cu", "Cu", "Cu", "Cu", "Cu"], "positions_angstrom": [[2.979, 1.452, 5.5], [0.378, 6.772, 5.5], [3.699, 12.093, 5.5], [0.339, 3.871, 5.501], [3.66, 9.192, 5.501], [1.059, 14.512, 5.501], [4.62, 2.661, 6.578], [2.019, 7.982, 6.578], [-0.582, 13.302, 6.578], [2.958, 0.002, 6.372], [0.357, 5.322, 6.372], [3.678, 10.643, 6.372], [4.383, 0.364, 7.326], [1.782, 5.684, 7.326], [-0.82, 11.004, 7.326], [4.853, 4.96, 7.323], [2.252, 10.28, 7.323], [-0.35, 15.601, 7.323], [0.273, 2.24, 8.087], [3.594, 7.56, 8.087], [0.993, 12.881, 8.087], [3.044, 3.082, 8.085], [0.442, 8.402, 8.085], [3.763, 13.722, 8.085], [5.92, 0.0, 8.95], [3.319, 5.32, 8.95], [0.718, 10.641, 8.95], [1.659, 2.66, 9.0], [4.98, 7.98, 9.0], [2.379, 13.301, 9.0], [1.87, 1.245, 9.915], [-0.731, 6.565, 9.915], [2.59, 11.886, 9.915], [1.451, 4.076, 9.915], [4.772, 9.396, 9.915], [2.171, 14.716, 9.915], [4.419, 4.065, 10.57], [1.806, 9.393, 10.576], [-0.807, 14.724, 10.587], [4.826, 1.245, 10.583], [2.234, 6.562, 10.578], [-0.391, 11.9, 10.556], [2.953, 0.003, 11.509], [0.378, 5.307, 11.504], [3.654, 10.644, 11.499], [4.621, 2.659, 11.509], [2.017, 7.977, 11.499], [-0.599, 13.3, 11.497], [0.074, 3.086, 12.443], [3.373, 8.413, 12.451], [0.777, 13.725, 12.424], [3.25, 2.241, 12.445], [0.658, 7.538, 12.441], [3.96, 12.854, 12.442], [1.903, 4.88, 13.162], [-0.674, 10.191, 13.023], [2.651, 15.467, 13.064], [1.431, 0.466, 13.14], [4.727, 5.752, 13.056], [2.118, 11.069, 13.162], [1.651, 2.665, 13.983], [4.977, 7.954, 13.92], [2.362, 13.306, 13.944], [5.918, -0.016, 13.986], [3.363, 5.28, 14.009], [0.657, 10.671, 13.999], [3.527, 3.852, 14.931], [0.688, 9.271, 14.988], [4.18, 14.57, 14.97], [-0.247, 1.385, 14.929], [3.322, 6.67, 15.009], [0.452, 12.135, 14.874], [3.167, 17.0, 16.91], [3.711, 20.942, 16.962], [3.767, 25.076, 16.965], [4.056, 28.816, 16.779], [6.356, 17.007, 16.971], [6.318, 21.036, 17.11], [0.905, 24.906, 17.004], [1.115, 29.014, 17.078], [1.516, 14.907, 17.113], [1.869, 19.123, 16.95], [2.322, 22.932, 17.003], [2.275, 26.958, 17.15], [4.743, 14.99, 17.069], [4.958, 18.928, 17.148], [5.003, 23.037, 17.19], [5.605, 26.967, 17.265], [3.13, 14.962, 19.048], [3.364, 18.994, 19.044], [3.624, 22.983, 19.162], [3.911, 26.94, 19.06], [6.094, 15.069, 19.155], [6.405, 18.992, 19.122], [0.732, 22.982, 19.054], [1.011, 27.033, 19.246], [1.829, 16.982, 19.112], [2.083, 21.002, 18.945], [2.312, 24.994, 19.128], [2.708, 29.01, 19.008], [4.712, 17.01, 18.971], [4.991, 20.981, 19.22], [5.291, 24.968, 19.038], [5.462, 28.959, 19.07], [3.263, 17.008, 21.144], [3.533, 20.999, 21.144], [3.803, 24.989, 21.144], [4.073, 28.979, 21.144], [6.224, 17.008, 21.144], [6.494, 20.999, 21.144], [0.842, 24.989, 21.144], [1.112, 28.979, 21.144], [1.647, 15.013, 21.144], [1.917, 19.004, 21.144], [2.187, 22.994, 21.144], [2.457, 26.984, 21.144], [4.608, 15.013, 21.144], [4.878, 19.004, 21.144], [5.148, 22.994, 21.144], [5.418, 26.984, 21.144], [3.128, 15.013, 23.199], [3.398, 19.004, 23.199], [3.668, 22.994, 23.199], [3.938, 26.984, 23.199], [6.089, 15.013, 23.199], [6.359, 19.004, 23.199], [0.707, 22.994, 23.199], [0.977, 26.984, 23.199], [1.782, 17.008, 23.199], [2.052, 20.999, 23.199], [2.322, 24.989, 23.199], [2.592, 28.979, 23.199], [4.743, 17.008, 23.199], [5.013, 20.999, 23.199], [5.283, 24.989, 23.199], [5.553, 28.979, 23.199]]}, "run_times": ["search of a film's placings with PET-MAD (136 atoms): 133 s on 16 vCPUs (AMD EPYC).", "r²SCAN+rVV10 relaxation of a slab, 5 runs (64 to 136 atoms): 42 to 563 s each on 16 vCPUs (AMD EPYC, Intel Xeon).", "r²SCAN+rVV10 levels of a slab (136 atoms): 110 s on 16 vCPUs (AMD EPYC)."]}